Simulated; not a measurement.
{"formula": "KSb5S8", "space_group": "Pc", "property": "the gap in a hybrid whose exact exchange follows the crystal's screening at every distance", "method": {"name": "a range-separated dielectric-dependent hybrid, starting from the crystal as relaxed in r²SCAN+rVV10", "program": "dft", "run_in": "DD-RSH-CAM with r²SCAN's spin–orbit coupling", "in_general": "DD-RSH-CAM (Chen et al., 2018, Phys. Rev. Materials 2, 073803) has full exact exchange at short range, and at long range a share 1/ε∞, by r²SCAN. Elements beyond Ni bring spin–orbit coupling, except beside some lanthanides. Zero-point motion is omitted. On 37 semiconductors without O or Cu, at measured cells, its mean error was 0.16 eV, and plain HSE06's 0.22. Many oxides' gaps are 0.5 to 1 eV too wide. The DFT code gives the permittivity, the screening and the levels. Our own scripts fit the range, and find the band edges, taking levels between the k-mesh's points from a like hybrid of shorter range."}, "caution": "Some of these results are doubtful; see the notes after them.", "structure": {"cell": {"a": 8.183, "b": 19.437, "c": 12.074, "beta": 131.16}, "sites": [["K", "2a", 0, 0.0507, 0], ["K", "2a", 0.0763, 0.441, 0.2703], ["Sb", "2a", 0.0549, 0.1294, 0.734], ["Sb", "2a", 0.2591, 0.2606, 0.2551], ["Sb", "2a", 0.2812, 0.2274, 0.5612], ["Sb", "2a", 0.4449, 0.3709, 0.0579], ["Sb", "2a", 0.4847, 0.0457, 0.4684], ["Sb", "2a", 0.5005, 0.4574, 0.7193], ["Sb", "2a", 0.6723, 0.1505, 0.2956], ["Sb", "2a", 0.68, 0.214, 0.0029], ["Sb", "2a", 0.8725, 0.2888, 0.8129], ["Sb", "2a", 0.9149, 0.3519, 0.5328], ["S", "2a", 0.0357, 0.1587, 0.2137], ["S", "2a", 0.0596, 0.4011, 0.8543], ["S", "2a", 0.077, 0.1105, 0.5429], ["S", "2a", 0.0961, 0.4606, 0.5517], ["S", "2a", 0.2483, 0.2781, 0.7317], ["S", "2a", 0.2973, 0.2243, 0.0818], ["S", "2a", 0.413, 0.0817, 0.9563], ["S", "2a", 0.4718, 0.4033, 0.2644], ["S", "2a", 0.513, 0.3423, 0.6034], ["S", "2a", 0.5118, 0.0355, 0.2797], ["S", "2a", 0.5509, 0.4927, 0.0547], ["S", "2a", 0.6286, 0.1972, 0.4648], ["S", "2a", 0.6517, 0.1661, 0.8058], ["S", "2a", 0.8562, 0.323, 0.0057], ["S", "2a", 0.8681, 0.0172, 0.6853], ["S", "2a", 0.914, 0.2936, 0.3518]], "relaxed_in": "r²SCAN+rVV10", "starting_structure": "a calculated one from the Materials Project"}, "values": {"band_gap_by_DD-RSH-CAM_in_eV": 2.26, "excess_of_the_least_direct_gap_over_the_band_gap_by_DD-RSH-CAM_in_eV": null, "electronic_permittivity_by_r²SCAN": 8.45, "inverse_range_of_the_screening_in_Å⁻¹": 1.21}, "notes_on_the_results": {"notes": ["The DFT code calculated the crystal as relaxed in r²SCAN+rVV10, with no atom moved, and made its orbitals self-consistent in the dielectric-dependent hybrid DD-RSH-CAM. Here its share of exact exchange falls from 100% at short range to 11.8% at long range, and the rest is PBE's. The share is half way down when two electrons are 0.39 Å apart.", "The share at long range is the inverse of the electronic permittivity, which by perturbation theory in r²SCAN is 8.45, the mean of the principal values 6.82, 8.65 and 9.87.", "The inverse range, μ = 1.21 Å⁻¹, is fitted to the screening, as calculated at 3300 wavevectors in the random-phase approximation on r²SCAN's bands.", "Band gap in DD-RSH-CAM, with r²SCAN's change from spin–orbit coupling: 2.26 eV. Without the coupling the band gap is 2.34 eV, indirect, from a point near k = (0.26, 0, 0.16) to a point near k = (0.17, 0.03, 0.15). At their nearest, the two edges' k-points lie 0.09 Å⁻¹ apart. The least direct gap is 2.36 eV, at a point near k = (0.23, 0.06, 0.14). Here k is in the reciprocal axes of the conventional cell.", "The hybrid's own run with the coupling didn't finish, so the change that the coupling makes is r²SCAN's. Where that change is large, the gap may be up to 0.2 eV too wide. Whether it is direct with the coupling isn't known."], "on_the_method": {"caveats": ["The hybrid's own run with the coupling didn't finish, so the change that the coupling makes is r²SCAN's. Where that change is large, the gap may be up to 0.2 eV too wide."]}}, "run_times": {"this_calculation": ["r²SCAN DFPT permittivity and Born charges with their ground state (56 atoms, 12 k-points, further k-points of its own for the field's response): 3.8 min on 16 vCPUs (AMD EPYC).", "RPA@r²SCAN dielectric matrix at one q-point with its ground state (56 atoms, 1 k-point, 6,032 empty bands, 100 eV screening cutoff): 11 min on 16 vCPUs (AMD EPYC).", "DD-RSH-CAM single point (56 atoms, 4 k-points): 5.9 min on 32 vCPUs (Intel Xeon).", "DD-RSH-CAM's screened stand-in single point with band energies (56 atoms, 4 k-points, bands at 9 k-points): 65 min on 32 vCPUs (Intel Xeon).", "r²SCAN+SOC single point with band energies (56 atoms, 6 k-points, with a search for the band edges over many further k-points): 2.3 min on 16 vCPUs (AMD EPYC).", "The DFT code, check of an input that wasn't run, unfinished: 47 s on 32 vCPUs (AMD EPYC).", "r²SCAN single point, 2 runs (56 atoms): 25 s (8 k-points) and 67 s (36 k-points) on 16 vCPUs.", "r²SCAN single point with band energies, 3 runs (56 atoms, 8 k-points): from 68 s (bands at 28 k-points) to 1.9 min (bands at 44 k-points) on 16 vCPUs, summing to 4.3 min.", "Together these used 44 vCPU-hours."]}}